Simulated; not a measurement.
{"formula": "Cu12Mo3O16(SO4)5", "space_group": "Pm", "property": "refractive index and optical absorption", "method": {"name": "r²SCAN by independent particles, moved to HSE06's gap, without excitons, local fields, phonons or spin–orbit coupling", "program": "dft", "known_error": "We have no test on magnets, and in our tests on 54 other crystals with direct gaps over 1.2 eV, it missed the refractive index measured below the gap by 3% on average."}, "notes": ["The onsets share the error of HSE06's gap. In our tests on nine magnetic oxides of copper, HSE06's gap was always wider than the measured one, by 1.4 eV on average.", "Coordinates of k are in the reciprocal axes of the conventional cell.", "The remaining notes are on the crystal's structure and ground state.", "r²SCAN can choose the wrong magnetic order, or give one to a crystal that really has none."], "caution": "Some of these results are doubtful; see the notes after them.", "values": {"refractive_index_at_long_wavelengths": 1.96, "electronic_permittivity": 3.83, "refractive_index_at_589_nm": 2.03, "refractive_index_at_589_nm_by_polarisation": {"nearly perpendicular to the bc plane": 1.98, "at 17° from c": 2.05, "at 16° from b": 2.05}, "birefringence_at_long_wavelengths": 0.058, "birefringence_at_589_nm": 0.078, "abbe_number": 17, "onset_of_direct_absorption_at_1_per_μm_eV": 3.06, "onset_above_band_gap_eV": 0.18, "onset_of_direct_absorption_at_10_per_μm_eV": 3.59, "direct_absorption_at_589_nm_per_μm": 0, "efficiency_of_an_ideal_solar_cell_0.5_μm_thick_by_direct_absorption_percent": 3.5}, "structure": {"cell": {"a": 7.386, "b": 6.787, "c": 13.359, "beta": 90.13}, "sites": [["Cu", "1a", 0, 0, 0], ["Cu", "1a", 0.1456, 0, 0.2157], ["Cu", "1a", 0.4702, 0, 0.8344], ["Cu", "1a", 0.6462, 0, 0.619], ["Cu", "1b", 0.161, 0.5, 0.5058], ["Cu", "1b", 0.4716, 0.5, 0.1168], ["Cu", "1b", 0.6658, 0.5, 0.3332], ["Cu", "1b", 0.9897, 0.5, 0.7285], ["Cu", "2c", 0.3179, 0.2507, 0.6699], ["Cu", "2c", 0.8168, 0.2537, 0.1612], ["Mo", "1a", 0.0612, 0, 0.4729], ["Mo", "1a", 0.5612, 0, 0.3629], ["Mo", "1b", 0.5675, 0.5, 0.8664], ["S", "1a", 0.4915, 0, 0.0744], ["S", "1a", 0.9918, 0, 0.7627], ["S", "1b", 0.0808, 0.5, 0.9727], ["S", "1b", 0.1413, 0.5, 0.2595], ["S", "1b", 0.6482, 0.5, 0.5766], ["O", "1a", 0.0113, 0, 0.3454], ["O", "1a", 0.0686, 0, 0.865], ["O", "1a", 0.2913, 0, 0.0793], ["O", "1a", 0.3544, 0, 0.297], ["O", "1a", 0.4232, 0, 0.6935], ["O", "1a", 0.5095, 0, 0.4899], ["O", "1a", 0.559, 0, 0.9709], ["O", "1a", 0.7927, 0, 0.7607], ["O", "1a", 0.8548, 0, 0.538], ["O", "1a", 0.9251, 0, 0.1336], ["O", "1b", 0.0857, 0.5, 0.365], ["O", "1b", 0.1213, 0.5, 0.8649], ["O", "1b", 0.2095, 0.5, 0.6485], ["O", "1b", 0.2555, 0.5, 0.0269], ["O", "1b", 0.3412, 0.5, 0.2493], ["O", "1b", 0.5844, 0.5, 0.472], ["O", "1b", 0.6121, 0.5, 0.995], ["O", "1b", 0.7072, 0.5, 0.1917], ["O", "1b", 0.7745, 0.5, 0.8027], ["O", "1b", 0.8471, 0.5, 0.5845], ["O", "2c", 0.0601, 0.1773, 0.7098], ["O", "2c", 0.0677, 0.3227, 0.209], ["O", "2c", 0.1842, 0.2178, 0.5058], ["O", "2c", 0.4468, 0.2821, 0.832], ["O", "2c", 0.5611, 0.1766, 0.1272], ["O", "2c", 0.5748, 0.3234, 0.6284], ["O", "2c", 0.6855, 0.2173, 0.332], ["O", "2c", 0.9731, 0.3214, 0.0009]], "relaxed_in": "r²SCAN", "starting_structure": "a calculated one from the Materials Project"}, "ground_state": {"method": "r²SCAN", "program": "dft", "energy_above_hull_meV_per_atom": 10, "magnetic_order": "ferrimagnetic"}, "notes_on_the_results": {"notes": ["Every transition is moved up by 2.25 eV, which makes the least direct gap 2.97 eV, as in HSE06. The band gap in HSE06 is 2.88 eV, and without a phonon or the flip of a spin nothing is absorbed between the two.", "The transition across r²SCAN's least direct gap, at the zone-boundary point k = (0, 0, 0.5), is forbidden or nearly so: its Kane energy 2|p|²/m is under 0.01 eV. No transition at that point up to 3.0 eV higher has a mean Kane energy of 1 eV.", "Some polarisation reaches 1 per μm at 3.03 eV, and at 3.41 eV all of them do, a spread of 0.38 eV. The first polarisation lies at 34° from b and the last at 35° from b, 45° apart. In between, the strongest absorption falls back to 1.0 per μm, at 3.32 eV.", "Up to 10 eV, the mean ε₂, smoothed by 0.1 eV, has peaks of 2.1 at 5.1 eV, 3.1 at 7.1 eV and 2.4 at 8.2 eV.", "Sunlight (AM1.5G) offers 2.6 mA/cm² above the band gap of 2.88 eV, of which a film 500 nm thick on a mirror, with no reflection at its front, absorbs 1.5 by direct transitions. With only the radiative loss of a perfect absorber with that gap, a film's efficiency would be 3.5%. That is as uncertain as the absorption near the edge.", "The shift exceeds the gap that it corrects, so the strength of the absorption near the edge is uncertain. Where that absorption is strong, the index is uncertain too, even at long wavelengths. In a magnet one shift for all transitions is crude, and those within an ion's own shell, which colour many such crystals, are missing. Its magnetic order, with its orbitals, has less symmetry than the given structure, and so adds to any difference between polarisations. Domains, or warmth, would average that part out.", "The remaining notes are on the crystal's structure and ground state.", "In its magnetic order, a distortion shifts atoms by up to 0.07 Å, which is averaged out in the structure that is given.", "Without a U, the gap in r²SCAN of a compound with moments on an open d shell can be several times too narrow."]}, "run_times": {"this_property": ["HSE06 single point with band energies (56 atoms, 12 k-points, bands at 7 k-points, spin-polarised): 3.5 min on 32 vCPUs (AMD EPYC).", "r²SCAN single point with independent-particle optics (56 atoms, 60 k-points, 30-point k-mesh for the optics, 425 bands, k·p interpolation between the k-points, spin-polarised): 6.1 min on 16 vCPUs (AMD EPYC).", "r²SCAN single point with independent-particle optics (56 atoms, 60 k-points, 1 k-point for the optics, 84 empty bands, spin-polarised): 7.8 min on 16 vCPUs (AMD EPYC).", "Together these used 5.6 vCPU-hours."]}}